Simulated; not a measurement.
{"formula": "Mn2B", "space_group": "I4/mcm", "property": "surface energy and work function", "of": {"face": "(1 0 1)", "termination": "Mn, with B at 0.28 Å beneath it as cut"}, "method": {"name": "r²SCAN on a slab", "program": "dft"}, "notes": ["The cut breaks 53.3 Mn–Mn (2.34 to 2.73 Å), 23.7 Mn–B (2.17 to 2.19 Å) and 5.9 B–B (2.11 Å) bonds per nm², for the two new faces together.", "The slab is bare and stoichiometric. A learned potential (PET-OMat) chose its cut and starting positions, from which r²SCAN relaxed it.", "The remaining notes are on the crystal's structure and ground state.", "r²SCAN can give a metal moments that are too large, or that the real one lacks, and can choose the wrong order."], "caution": "Some of these results are doubtful; see the notes after them.", "values": {"surface_energy_J_per_m2": null, "work_function_eV": null}, "structure": {"cell": {"a": 5.097, "c": 4.229}, "sites": [["Mn", "8h", 0.1625, 0.6625, 0], ["B", "4a", 0, 0, 0.25]], "relaxed_in": "r²SCAN", "starting_structure": "a measured one from the Crystallography Open Database", "slab": {"atoms": 24, "thickness_A": 13.0, "surface_cell": {"a": 4.15, "b": 4.21, "gamma": 75.2}}}, "ground_state": {"method": "r²SCAN", "program": "dft", "energy_above_hull_meV_per_atom": 40, "magnetic_order": "ferrimagnetic"}, "notes_on_the_results": {"notes": ["The slab, or the cell that it's set against, may not have kept the crystal's state of spins and orbitals. So its figures are unreliable, and none is given as a value.", "The remaining notes are on the crystal's structure and ground state.", "In its magnetic order, a distortion strains the crystal by up to 1.0% and shifts atoms by up to 0.01 Å, which is averaged out in the structure that is given."], "on_the_method": {"known_error": "None applies, since it gives no value."}}, "run_times": {"this_property": ["The learned potential PET-OMat, first guess at the structure, which DFT may not use (6 atoms): 10 s on 4 vCPUs (AMD EPYC).", "The learned potential PET-OMat, screening and relaxations of candidate slabs, 4 runs (at most 96 atoms): from 35 s (1 face) to 3.3 min (13 faces) on 16 vCPUs (AMD EPYC), summing to 5.4 min.", "r²SCAN relaxation in a fixed cell, with its SCF unconverged, 4 runs (spin-polarised, cell with vacuum): from 3.8 min (18 atoms, 81 k-points) to 87 min (48 atoms, 36 k-points, 8 steps) on 16 vCPUs (AMD EPYC), summing to 1.8 h.", "r²SCAN relaxation in a fixed cell, 3 runs (spin-polarised, cell with vacuum): from 33 min (24 atoms, 81 k-points, 7 steps) to 3.1 h (48 atoms, 36 k-points, 16 steps) on 32 vCPUs (AMD EPYC), summing to 4.2 h.", "r²SCAN relaxation in a fixed cell (18 atoms, 81 k-points, spin-polarised, cell with vacuum, 10 steps): 29 min on 16 vCPUs (AMD EPYC).", "r²SCAN single point, 8 runs (spin-polarised): from 94 s (6 atoms, 3,718 k-points) to 30 min (48 atoms, 78 k-points, cell with vacuum) on 16 vCPUs, summing to 53 min.", "Together these used 187 vCPU-hours.", "These runs were for 4 cuts of its faces together."]}}